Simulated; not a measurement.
{"formula": "GeVF5", "space_group": "C2/c", "property": "lattice thermal conductivity", "of": {"temperature_K": 300}, "method": {"name": "harmonic phonons by finite displacements in r²SCAN+U", "program": "Our DFT code for the forces and phonopy 4.13 for the interpolation, with our own scripts for the force constants and sums", "known_error": "In our tests of r²SCAN, 11 of 136 crystals with a measured structure had an imaginary mode, and in 7 crystals whose lowest mode was at 20i to 73i cm⁻¹, VASP's lay within 9 cm⁻¹ of it."}, "notes": ["Wavevectors q are in the reciprocal axes of the conventional cell.", "The remaining notes are on the crystal's structure and ground state.", "In our tests on five chlorides and bromides, the gap in r²SCAN with a U was up to 1.5 eV too narrow. We have tested no fluoride, whose gap may be several eV too narrow.", "r²SCAN+U can choose the wrong magnetic order, or give one to a crystal that really has none."], "caution": "Some of these results are doubtful; see the notes after them.", "structure": {"cell": {"a": 7.805, "b": 7.132, "c": 7.359, "beta": 105.58}, "sites": [["Ge", "4e", 0, 0.4525, 0.25], ["V", "4a", 0, 0, 0], ["F", "4e", 0, 0.9135, 0.25], ["F", "8f", 0.0716, 0.2586, 0.1087], ["F", "8f", 0.2417, 0.0687, 0.5486]], "relaxed_in": "r²SCAN+U (U = 1 eV on V)", "starting_structure": "a calculated one from the Alexandria database"}, "values": {"conductivity_W_per_m_K": null}, "ground_state": {"method": "r²SCAN+U", "program": "our DFT code", "energy_above_hull_meV_per_atom": 35, "magnetic_order": "ferromagnetic", "kind_of_order_is_decided_in_this_method": false}, "notes_on_the_results": {"notes": ["No conductivity was calculated, since the Boltzmann equation needs every phonon to be real.", "There are imaginary modes at 2 of the 6 wavevectors that were calculated. The lowest calculated mode is 41i cm⁻¹ at the zone-boundary point q = (1, 0, 0). It has 47% of its kinetic energy on F and 45% on Ge. F moves furthest. So the crystal would distort at 0 K, unless zero-point motion prevents it. Heat can make such a structure stable, which harmonic phonons can't show.", "The remaining notes are on the crystal's structure and ground state.", "The magnetic order is undecided, since the lowest states are too close to rank with confidence.", "The gap depends on the order: in r²SCAN+U and on the same k-points, another state, with opposed spins and no net moment, has a gap that is 0.10 eV wider."]}, "run_times": {"this_property": ["Our DFT code, r²SCAN+U single point, 108 runs (spin-polarised): from 18 s (14 atoms, 144 k-points) to 2.5 min (28 atoms, 72 k-points) on 16 vCPUs, summing to 2.1 h.", "Our DFT code, PBEsol+U single point, 4 runs (14 atoms, spin-polarised): from 7 s to 10 s (both of those: 30 k-points, light settings) on 4 vCPUs (AMD EPYC), summing to 37 s.", "Our DFT code, PBEsol+U single point (14 atoms, 192 k-points, spin-polarised): 13 s on 16 vCPUs (AMD EPYC).", "Our DFT code, PBEsol+U search for the lowest filling of the orbitals, 2 runs (14 atoms, spin-polarised, light settings): 6 s (16 k-points) and 32 s (12 k-points) on 4 vCPUs (AMD EPYC).", "Our DFT code, PBEsol+U relaxation, 2 runs (14 atoms, 48 k-points, spin-polarised): 8 s (2 steps) and 14 s (9 steps) on 16 vCPUs (AMD EPYC).", "Our DFT code, PBEsol+U single point with band energies, 3 runs (14 atoms, 192 k-points, spin-polarised): from 10 s (bands at 17 k-points) to 22 s (bands at 108 k-points) on 16 vCPUs (AMD EPYC), summing to 47 s.", "Our DFT code, PBEsol+U DFPT permittivity and Born charges with their ground state (14 atoms, 147 k-points, further k-points of its own for the field's response, spin-polarised): 2.0 min on 16 vCPUs (AMD EPYC).", "phonopy, phonon spectrum and thermal properties from given force constants (14 atoms): 4 s on 4 vCPUs (AMD EPYC).", "phonopy, phonon density of states from given force constants (14 atoms): 2 s on 4 vCPUs (AMD EPYC).", "Together these used 34 vCPU-hours."]}}